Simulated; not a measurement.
{"formula": "InN", "space_group": "P6_3mc", "property": "a dopant's or impurity's charge states, levels and formation energy", "of": {"defect": "S on N's site"}, "series": ["Guests on N's site in InN (P6_3mc)", "S on N's site in different crystals"], "results": {"r²SCAN": {"method": {"name": "r²SCAN supercell at one k-point, searched from several starting structures in PBEsol, corrected for its size, and set against HSE06's band edges, with the energies of the states that are stable or nearly so from a larger supercell of 140 atoms at four k-points", "program": "VASP 6.6.1 for the supercells and the alignment of the band edges, and our DFT code for the host's permittivities, gap in HSE06 and competing phases, with our own scripts for the search, the relaxations and the size correction", "known_error": "As it's run here, 16 levels of single donors were 0.12 eV from measured ones on average, or 39% of their mean depth. It gave no value for 4 more, which may be the harder ones. For impurities of all sorts it missed our pass mark in Ge, since it lacked over a fifth of the levels and it often mistook the change from one guest to another: 29 levels were 24% of the gap off on average, and mostly too high. The tests of the method as it's run here weren't blind: the calculation, and our rules for which values count, were refined after results on those cases had been seen, though nothing was fitted to them. With earlier builds and no larger supercell, a blind test missed our pass mark on 20 donors, whose depths were 0.15 eV from measured ones on average (75% of the mean depth). Formation energies were checked only for 8 interstitial 3d metals in Si, and were 0.43 eV (16%) from measured ones on average, and mostly too low.", "formation_energies": "They are VASP's, all lowered by 0.20 eV, which is our DFT code's difference from it on single points at a charge of +1, each with its own elements. That is because VASP's PAW files here are lighter."}, "values": {"host_band_gap_in_HSE06_eV": 0.68, "stable_charges": [1, 0], "further_charges_may_be_stable": true, "transition_levels": [{"charges": "+1/0", "rests_on": "a hydrogen-like model with r²SCAN's band mass", "above_valence_band_eV": 0.67, "below_conduction_band_eV": 0.01, "kind": "shallow donor"}], "formation_energy_with_fermi_level_at_valence_band_top_eV": {"+1": -1.0, "0": -0.32}, "formation_energy_with_fermi_level_in_mid_gap_eV": -0.66, "growth_for_these_energies": {"chemical_potentials_from_elements_at_0_K_eV": {"S": -1.41, "N": -0.2}, "in_equilibrium_with": ["elemental In", "solid InS from the Materials Project"]}}, "bader_charges": {"method": "Bader's partition of r²SCAN's density in our DFT code, on VASP's structures and spins, in units of e. They are usually much smaller than formal charges.", "by_the_cell's_charge": {"+1": {"guest": -1.05, "atom_that_it_replaces": -1.56, "nearest_neighbours": [{"element": "In", "count": 4, "mean_charge": 1.52, "in_the_perfect_crystal": 1.56}]}}}, "second_code": {"method": "Our DFT code repeated the stable states in r²SCAN as single points on VASP's structures and spins, with its own PAW files and its own energies of the elements. It then searched each for a lower electronic state, with the spin free and the atoms held. The structures, the band edges, any change in a larger supercell and any hydrogen-like estimate are taken from the first calculation, so those aren't checked.", "formation_energy_from_the_elements_in_mid_gap": {"dft_eV": -1.87, "difference_as_percent": -11.7}, "search_by_charge": {"+1": "It found no state more than 0.05 eV lower."}}}, "HSE06": {"method": {"name": "HSE06 supercell at one k-point, with the atoms relaxed from where r²SCAN left them after a search in PBEsol, and corrected for its size, with r²SCAN's changes of energy in a larger supercell of 140 atoms at four k-points", "program": "Our DFT code, after the semilocal runs in VASP 6.6.1, with our own scripts for the search, the relaxations and the size correction", "known_error": "As it's run here, 19 levels of single donors were 0.10 eV from measured ones on average, or 32% of their mean depth. It gave no value for 1 more, which may be the harder ones. For impurities of all sorts it missed our pass mark in Ge, since it lacked over a fifth of the levels and it often mistook the change from one guest to another: 30 levels were 24% of the gap off on average, and mostly too high. The tests of the method as it's run here weren't blind: the calculation, and our rules for which values count, were refined after results on those cases had been seen, though nothing was fitted to them. With an earlier build of VASP, no larger supercell and the atoms held, a blind test missed our pass mark on 20 donors, whose depths were 0.13 eV from measured ones on average (59% of the mean depth)."}, "values": {"host_band_gap_eV": 0.68, "stable_charges": [1, 0], "further_charges_may_be_stable": true, "transition_levels": [{"charges": "+1/0", "rests_on": "a hydrogen-like model with r²SCAN's band mass", "above_valence_band_eV": 0.68, "below_conduction_band_eV": 0.0, "kind": "shallow donor"}]}}, "DD-RSH-CAM": {"method": {"name": "DD-RSH-CAM supercell at one k-point, with the atoms relaxed from where r²SCAN left them after a search in PBEsol, and corrected for its size, with r²SCAN's changes of energy in a larger supercell of 140 atoms at four k-points", "program": "Our DFT code, after the semilocal runs in VASP 6.6.1, with our own scripts for the search, the relaxations and the size correction", "known_error": "As it's run here, 20 levels of single donors were 0.15 eV from measured ones on average, or 50% of their mean depth, and mostly too deep. For impurities of all sorts it missed our pass mark in Ge, since it lacked over a fifth of the levels and it often mistook the change from one guest to another: 30 levels were 23% of the gap off on average, and mostly too high. The tests of the method as it's run here weren't blind: the calculation, and our rules for which values count, were refined after results on those cases had been seen, though nothing was fitted to them. With an earlier build of VASP, no larger supercell and the atoms held, a blind test missed our pass mark on 17 donors, whose depths were 0.19 eV from measured ones on average (79% of the mean depth)."}, "values": {"host_band_gap_eV": 0.68, "stable_charges": [1, 0], "further_charges_may_be_stable": true, "transition_levels": [{"charges": "+1/0", "rests_on": "a hydrogen-like model with r²SCAN's band mass", "above_valence_band_eV": 0.68, "below_conduction_band_eV": 0.0, "kind": "shallow donor"}]}}}, "formation_energy_from_the_elements_in_mid_gap": {"about": "The guest comes from its element at 0 K, and any atom that it replaces returns to its own, so no compound limits their chemical potentials. The Fermi level is in the middle of HSE06's gap, and each method has its own lowest charge there. The elements have r²SCAN's structures and magnetic orders in each method, but for weak moments and moves worth under 0.05 eV, and any change that r²SCAN found in a larger supercell is added in each. Unless it's noted otherwise, the r²SCAN and rev-vdW-DF2 values are VASP's, shifted by our DFT code's difference from it on single points in r²SCAN. The HSE06 value comes from the same code and supercells as its levels, with no dispersion forces. The rev-vdW-DF2 value comes from single points in VASP on r²SCAN's structures and spins, at each charge within 0.5 eV of the lowest in r²SCAN. HSE06's and rev-vdW-DF2's formation energies haven't been checked against measurements.", "r²SCAN": {"program": "VASP, shifted towards our DFT code", "charge": 1, "energy_eV": -1.87}, "HSE06": {"program": "our DFT code", "charge": 1, "energy_eV": -2.1, "by_charge_with_fermi_level_at_valence_band_top_eV": {"+1": -2.43}}, "rev-vdW-DF2": {"program": "VASP, shifted towards our DFT code", "charge": 1, "energy_eV": -1.62}, "agreement": {"on_the_sign": "they agree", "spread_eV": 0.48, "spread_as_percent_of_the_mean_size": 26}}, "explaining_quantities": {"about": "These are for the first supercell, and the charges that came out stable, except those whose energy is only an estimate. Each functional relaxes from the last one's structure, and stops once it's predicted to gain under 8 meV more (16 in r²SCAN, after its first step), so distances may be a few hundredths of an Å off its own minimum, or still the last one's. One k-point can split bonds that should be equal, by as much as 6% for a soft centre in a narrow gap, and so a splitting of that size doesn't show a real distortion. A guest's move off its site may be false too. Orbitals are Kohn–Sham ones at the supercell's one k-point, which misses the band edges, and count from that functional's own valence-band top with no correction for the cell's charge, so they aren't transition levels. The nearest atoms needn't all be bonded.", "host_band_edges_on_r²SCAN's_structure_with_the_mean_potentials_aligned": {"r²SCAN": {"valence_band_top_eV": 0.0, "conduction_band_bottom_eV": 0.08}, "HSE06": {"valence_band_top_eV": -0.49, "conduction_band_bottom_eV": 0.19}}, "host_static_permittivity_in_HSE06_principal_values": [12.0, 12.0, 13.5], "r²SCAN": {"moments_and_shares": "within VASP's atomic spheres", "nearest_atoms_of_the_replaced_atom_Å": {"In": [2.16, 2.16, 2.16, 2.17]}, "by_charge": {"+1": {"nearest_atoms_Å": {"In": [2.47, 2.47, 2.47, 2.51]}, "guest_off_its_site_Å": 0.03, "largest_move_of_a_host_atom_Å": 0.38, "the_cell's_moment_μB": 0, "highest_filled_orbital": {"eV": -0.17, "percent_on_the_guest": 1}, "lowest_empty_orbital": {"eV": 1.34, "percent_on_the_guest": 1}}}}, "HSE06": {"moments_and_shares": "Hirshfeld's and Voronoi's, in our DFT code", "nearest_atoms_of_the_replaced_atom_Å": {"In": [2.16, 2.16, 2.16, 2.17]}, "by_charge": {"+1": {"no_atom_moved_in_this_functional": true, "nearest_atoms_Å": {"In": [2.47, 2.47, 2.47, 2.51]}, "guest_off_its_site_Å": 0.03, "largest_move_of_a_host_atom_Å": 0.38, "the_cell's_moment_μB": 0, "highest_filled_orbital": {"eV": -0.23, "percent_on_the_guest": 1}, "lowest_empty_orbital": {"eV": 1.95, "percent_on_the_guest": 1}}}}, "DD-RSH-CAM": {"moments_and_shares": "Hirshfeld's and Voronoi's, in our DFT code", "nearest_atoms_of_the_replaced_atom_Å": {"In": [2.16, 2.16, 2.16, 2.17]}, "by_charge": {"+1": {"no_atom_moved_in_this_functional": true, "nearest_atoms_Å": {"In": [2.47, 2.47, 2.47, 2.51]}, "guest_off_its_site_Å": 0.03, "largest_move_of_a_host_atom_Å": 0.38, "the_cell's_moment_μB": 0, "highest_filled_orbital": {"eV": -0.25, "percent_on_the_guest": 1}, "lowest_empty_orbital": {"eV": 2.12, "percent_on_the_guest": 1}}}}}, "structure": {"host": {"relaxed_in": "r²SCAN", "relaxed_by": "our DFT code", "cell": {"a": 3.547, "c": 5.722}, "sites": [["In", "2b", "1/3", "2/3", 0], ["N", "2b", "1/3", "2/3", 0.3794]], "starting_structure": "a measured one from the Crystallography Open Database"}, "defect_in_r²SCAN": {"supercell_vectors_Å": [[10.642, 0.0, 0.0], [5.321, 9.217, 0.0], [0.0, 0.0, 11.444]], "the_16_nearest_atoms_from_the_guest_by_charge_Å": {"+1": [["In", 2.01, -1.16, 0.84], ["In", 0.0, 2.32, 0.84], ["In", -2.01, -1.16, 0.84], ["In", 0.01, 0.01, -2.51], ["N", -1.8, -1.04, -2.9], ["N", 3.57, 0.01, 0.02], ["N", 1.79, 3.09, 0.02], ["N", 1.81, -1.04, -2.9], ["N", -3.58, 0.01, 0.02], ["N", -1.8, 3.09, 0.02], ["N", 1.78, -3.1, 0.02], ["N", 0.0, 2.09, -2.9], ["In", 0.01, 0.01, 3.58], ["N", -1.78, -3.1, 0.02], ["N", -1.79, -1.03, 2.96], ["N", 1.8, -1.03, 2.96]]}}}, "notes": {"on all the methods": ["Charges from +1 to −1 were calculated, in a supercell of 72 atoms whose images lie 10.6 Å apart. There, at one mean-value k-point, away from Γ, VASP relaxed 15 defect structures with PBEsol, and then, with r²SCAN, the best at each charge that the defect held. A relaxation stops, often at its first step in the second functional, once it is predicted to gain under 4 meV more in the first or 8 meV in the second (16 after its first step), and that gain is counted. One that runs out of steps may have up to 50 meV left. The size correction (after Kumagai and Oba) uses a static permittivity of 12.0 to 13.5 by axis, from our DFT code's perturbation theory with HSE06. That permittivity may not be converged. Of the structures in PBEsol, 4 began from random distortions, at a charge of +1. Where PBEsol left other forms near the best there, the lowest few were relaxed in r²SCAN too. That stage found no clearly lower state that is counted.", "At a charge of +1, it has 4 In at 2.47 to 2.51 Å, where N had 4 In at 2.16 Å.", "At a charge of −1 the extra electrons spread widely from each of the search's usual starting structures that settled in PBEsol, whose conduction band lies too low. So four distorted starting structures were relaxed again at a k-point where that band lies 1.12 eV higher. None gave a settled structure with those electrons localised in the gap. A DX centre isn't ruled out.", "With so narrow a gap in r²SCAN the bands are far from parabolic, so the band mass is rough, and so is a shallow level's depth.", "Only the nearest neighbours are listed, so longer bonds may be left out.", "Every value leaves out spin–orbit coupling.", "The host was relaxed with its symmetry kept. On a coarser k-mesh that both codes took, VASP's gap with the supercell's PAW files differs from our DFT code's in HSE06 by −0.010 eV (−1.4%), and in DD-RSH-CAM by +0.002 eV (+0.3%).", "DD-RSH-CAM's share of exact exchange comes from the electronic permittivity in HSE06, since r²SCAN nearly closes the gap, and wasn't made self-consistent. Fitted to the screening in the random-phase approximation on r²SCAN's bands, its inverse range is 1.35 Å⁻¹.", "The search can still miss a lower structure. In 91 settled defects of a random sample, twelve further random starting structures at each charge that they held lowered the least energy at some Fermi level by over 0.1 eV in 11, in r²SCAN's first supercell. The median of those falls was 0.4 eV (17% of the gap), and the largest 1.9 eV. Counting unstable charges too, 27 of 424 states fell by over 0.1 eV. This record's values include no such further random structures.", "To scale any error here, 0.1 eV is 15% of this crystal's gap in HSE06. The tests and other runs of ours that the methods' notes cite mostly used earlier builds of the programs."], "on r²SCAN": ["Its formation energy is below zero at every Fermi level, so either the crystal takes up this defect in bulk, or a competing phase that would limit it isn't listed.", "Aligned by the mean electrostatic potential, HSE06's valence-band top lies 0.49 eV below r²SCAN's, and its conduction-band bottom 0.11 eV above r²SCAN's, whose gap is 0.08 eV with the supercell's settings. Unless it is said below, a deep level stays put while those edges move, so its depth changes by that edge's shift.", "With r²SCAN, VASP also relaxed the states that are stable or nearly so in a larger supercell, of 140 atoms whose images lie 13.6 Å apart, and corrected them likewise. That changed their energies by −0.12 eV at +1. In that cell they and the perfect crystal were last relaxed with four k-points in place of one, which by itself changed their energies by up to 0.01 eV. The results include those changes, while the structures are the first cell's. Any other charge takes the change of the nearest one that was repeated. Counting from the valence-band top, the first cell alone gave (+1/0) shallow, under 0.01 eV from the conduction-band bottom by a hydrogen-like model. A still larger cell might move the formation energy by up to as much again, either way.", "The level (+1/0) is shallow: no deeper state of its electron was found by a search that began in PBEsol, and a hydrogen-like model with a calculated band mass of 0.062 free-electron masses binds it by under 0.01 eV.", "By these energies the crystal can't form from N₂ at 1000 K and 1 bar (−1.03 eV for N), so the growth that needs the least of that gas is taken, whether or not it is the best.", "The supercell's shape and volume were held, and the strain around this S reaches its images, so the formation energies may be too high or too low.", "The chemical potentials rest on energies at 0 K in r²SCAN, by our DFT code, of the elements, the host and any competing phases, each relaxed within its symmetry and searched for lower magnetic states in small cells. Those phases were picked from lists of known and predicted crystals by earlier calculations and learned potentials' estimates, so one may have been missed. Unmeasured cells that seem to be only the host with a little of the guest weren't counted."], "on HSE06": ["Our DFT code then relaxed the perfect cell and two of the defect's structures in HSE06, on the same lattice. The perfect cell's atoms hardly moved. The valence-band top and the gap of 0.68 eV are HSE06's by our DFT code for the crystal's own cell, whose atoms were relaxed likewise, but on a k-mesh and with its symmetry kept. That hardly changed the gap.", "At each structure's end our DFT code searched for a lower electronic state, with the net spin free. The atoms were held in that search, so it can miss a state that is lower only once they have moved. For the states that count it found none more than 0.03 eV lower.", "With r²SCAN, VASP also relaxed the states that are stable or nearly so in a larger supercell, of 140 atoms whose images lie 13.6 Å apart, and corrected them likewise. That changed their energies by −0.12 eV at +1. In that cell they and the perfect crystal were last relaxed with four k-points in place of one, which by itself changed their energies by up to 0.01 eV. HSE06 wasn't run in that cell, and its energies at those charges are given the same changes. Any other charge takes the change of the nearest one that was repeated.", "As the Fermi level rises through the gap, the defect's charge goes from +1 to 0. (+1/0) is shallow: no deeper state of its electron was found, and a hydrogen-like model with a calculated band mass of 0.062 free-electron masses binds it by under 0.01 eV. No negative state was found to be stable in the gap.", "Counting from the valence-band top, the study from r²SCAN's energies, in the same gap, has (+1/0) shallow, under 0.01 eV from the conduction-band bottom by a hydrogen-like model.", "In HSE06 some of the charge is in a band at a charge of 0, so that state is left out.", "The defect's own relaxation in HSE06 gained 0.00 eV at +1.", "These further numbers aren't settled. A state at a charge of 0 isn't counted, since some of the charge is in a band. If it is counted, then by HSE06's own states, at +1 and 0, (+1/0) lies 1.05 eV inside the conduction band. The energy of so spread an electron depends on the cell. At its one k-point, the perfect crystal's lowest empty level lies 1.30 eV above the conduction-band bottom, and the electron gains up to 0.12 eV by exchange with itself.", "A shallow level's depth isn't the hybrid's own, since the model takes the mass and permittivity that the study in r²SCAN used."], "on DD-RSH-CAM": ["Our DFT code then relaxed the perfect cell and two of the defect's structures in DD-RSH-CAM, on the same lattice. The perfect cell's atoms hardly moved. The valence-band top and the gap of 0.68 eV are DD-RSH-CAM's by our DFT code for the crystal's own cell, whose atoms were relaxed likewise, but on a k-mesh and with its symmetry kept. That hardly changed the gap. DD-RSH-CAM's share of exact exchange falls from 100% at short range to 14% at long range, which is the inverse of the crystal's electronic permittivity, and is half way between at 0.4 Å.", "At each structure's end our DFT code searched for a lower electronic state, with the net spin free. The atoms were held in that search, so it can miss a state that is lower only once they have moved. For the states that count it found none more than 0.03 eV lower.", "With r²SCAN, VASP also relaxed the states that are stable or nearly so in a larger supercell, of 140 atoms whose images lie 13.6 Å apart, and corrected them likewise. That changed their energies by −0.12 eV at +1. In that cell they and the perfect crystal were last relaxed with four k-points in place of one, which by itself changed their energies by up to 0.01 eV. DD-RSH-CAM wasn't run in that cell, and its energies at those charges are given the same changes. Any other charge takes the change of the nearest one that was repeated.", "As the Fermi level rises through the gap, the defect's charge goes from +1 to 0. (+1/0) is shallow: no deeper state of its electron was found, and a hydrogen-like model with a calculated band mass of 0.062 free-electron masses binds it by under 0.01 eV. No negative state was found to be stable in the gap.", "Counting from the valence-band top, the study from r²SCAN's energies, in HSE06's gap of 0.7 eV, has (+1/0) shallow, under 0.01 eV from the conduction-band bottom by a hydrogen-like model.", "In DD-RSH-CAM some of the charge is in a band at a charge of 0, so that state is left out.", "The defect's own relaxation in DD-RSH-CAM gained 0.00 eV at +1.", "These further numbers aren't settled. A state at a charge of 0 isn't counted, since some of the charge is in a band. If it is counted, then by DD-RSH-CAM's own states, at +1 and 0, (+1/0) lies 1.08 eV inside the conduction band. The energy of so spread an electron depends on the cell. At its one k-point, the perfect crystal's lowest empty level lies 1.47 eV above the conduction-band bottom, and the electron gains up to 0.24 eV by exchange with itself.", "A shallow level's depth isn't the hybrid's own, since the model takes the mass and permittivity that the study in r²SCAN used."]}, "run_times": ["HSE06 single point, with a search for lower states, in our DFT code (72 atoms): 283 s on 8 vCPUs (AMD EPYC).", "HSE06 relaxation, with a search for lower states, in our DFT code, 3 runs (72 atoms): 118 to 523 s each on 8 vCPUs (AMD EPYC).", "HSE06 band edges of the host in our DFT code (4 atoms): 7 s on 16 vCPUs (AMD EPYC).", "HSE06 relaxation of the host's own cell in our DFT code (4 atoms): 11 s on 8 vCPUs (AMD EPYC).", "DD-RSH-CAM single point, with a search for lower states, in our DFT code (72 atoms): 389 s on 8 vCPUs (AMD EPYC).", "DD-RSH-CAM relaxation, with a search for lower states, in our DFT code, 3 runs (72 atoms): 257 to 1,133 s each on 8 vCPUs (AMD EPYC, Intel Xeon).", "DD-RSH-CAM band edges of the host in our DFT code, 2 runs (4 atoms): 10 to 19 s each on 16 vCPUs (AMD EPYC, Intel Xeon).", "DD-RSH-CAM relaxation of the host's own cell in our DFT code (4 atoms): 12 s on 8 vCPUs (AMD EPYC).", "HSE06 single point of a reference in our DFT code, 2 runs (2 to 32 atoms): 8 to 83 s each on 8 vCPUs (AMD EPYC).", "r²SCAN single point, with a search for lower states, in our DFT code, 2 runs (72 atoms): 39 to 58 s each on 8 vCPUs (AMD EPYC).", "r²SCAN single point of a reference in our DFT code, 2 runs (2 to 32 atoms): 3 to 6 s each on 8 vCPUs (AMD EPYC)."]}